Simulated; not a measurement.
{"formula": "Sr6PdAu5", "space_group": "Cmmm", "property": "Bader charges", "method": {"name": "r²SCAN, with Bader's analysis of the density", "program": "our DFT code", "known_error": "In our tests on over 100 crystals, our DFT code's and VASP's mean charges of an element differed by 0.01 e in the median, and by about 0.3 e at most, in perchlorates, where our DFT code's match a calculation with all the electrons."}, "notes": ["A Bader charge is not an oxidation state: in a salt it's usually smaller, and in an alloy it also counts how the atoms share the space.", "Our own script averages the atoms' charges, and gives any maximum of the density on a bond between two like atoms of a non-metal or metalloid to those atoms.", "Electrons between the atoms, as in an electride, count as an atom's unless the density has a maximum there.", "The values leave out spin–orbit coupling."], "values": {"mean_charges_e": {"Sr": 1.35, "Pd": -1.35, "Au": -1.34}, "mean_basin_volumes_Å3": {"Sr": 19.4, "Pd": 33.5, "Au": 35.3}}, "structure": {"cell": {"a": 5.35, "b": 16.052, "c": 7.6}, "sites": [["Sr", "4k", 0, 0, 0.2481], ["Sr", "8n", 0, 0.3345, 0.2486], ["Pd", "2b", 0.5, 0, 0], ["Au", "2c", 0.5, 0, 0.5], ["Au", "4i", 0, 0.1647, 0], ["Au", "4j", 0, 0.1674, 0.5]], "relaxed_in": "r²SCAN", "starting_structure": "a calculated one from the Alexandria database"}, "ground_state": {"method": "r²SCAN", "program": "our DFT code", "energy_above_hull_meV_per_atom": 65, "magnetic_order": "none"}, "run_times": {"this_property": ["Our DFT code, r²SCAN single point with Bader charges (12 atoms, 270 k-points): 19 s on 16 vCPUs (Intel Xeon)."]}}